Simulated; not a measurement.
{"formula": "C14H12BrN5O2", "space_group": "P-1", "property": "band gap", "method": {"name": "HSE06, without phonons or spin–orbit coupling, but for the values that name the coupling", "program": "dft", "known_error": ""}, "notes": ["Coordinates of k are in the reciprocal axes of the conventional cell."], "structure": {"cell": {"a": 7.315, "b": 8.801, "c": 11.059, "alpha": 77.93, "beta": 87.82, "gamma": 81.77}, "sites": [["C", "2i", 0.0259, 0.3115, 0.3847], ["C", "2i", 0.0321, 0.806, 0.3952], ["C", "2i", 0.0388, 0.013, 0.2058], ["C", "2i", 0.0723, 0.7859, 0.5201], ["C", "2i", 0.1075, 0.2693, 0.6389], ["C", "2i", 0.1345, 0.9047, 0.2997], ["C", "2i", 0.1489, 0.2658, 0.7624], ["C", "2i", 0.2048, 0.8641, 0.5616], ["C", "2i", 0.2144, 0.363, 0.5488], ["C", "2i", 0.2697, 0.4785, 0.3314], ["C", "2i", 0.3157, 0.0871, 0.1126], ["C", "2i", 0.3274, 0.893, 0.2995], ["C", "2i", 0.4174, 0.9848, 0.2054], ["C", "2i", 0.4079, 0.3827, 0.2605], ["H", "2i", 0.0546, 0.1789, 0.0497], ["H", "2i", 0.11, 0.9626, 0.8002], ["H", "2i", 0.1711, 0.5557, 0.267], ["H", "2i", 0.3423, 0.5458, 0.3813], ["H", "2i", 0.3414, 0.352, 0.1844], ["H", "2i", 0.3506, 0.5863, 0.8422], ["H", "2i", 0.3763, 0.1612, 0.0357], ["H", "2i", 0.3797, 0.4859, 0.7256], ["H", "2i", 0.4071, 0.8101, 0.3714], ["H", "2i", 0.4341, 0.0218, 0.7972], ["H", "2i", 0.474, 0.2763, 0.3206], ["H", "2i", 0.4962, 0.5751, 0.143], ["O", "2i", 0.0081, 0.6645, 0.7261], ["O", "2i", 0.3405, 0.4288, 0.5775], ["N", "2i", 0.1312, 0.099, 0.1169], ["N", "2i", 0.1681, 0.3794, 0.4254], ["N", "2i", 0.1872, 0.2676, 0.8629], ["N", "2i", 0.3123, 0.9294, 0.5968], ["N", "2i", 0.4452, 0.5223, 0.7936], ["Br", "2i", 0.2837, 0.7337, 1]], "relaxed_in": "r²SCAN+rVV10", "starting_structure": "a measured one from the Crystallography Open Database"}, "values": {"band_gap_eV": 2.99, "gap_type": "direct", "valence_top_at": "zone-boundary point k = (0.5, 0, 0)", "conduction_bottom_at": "zone-boundary point k = (0.5, 0, 0)", "least_direct_gap_eV": 2.99, "band_gap_with_spin_orbit_eV": 2.99}, "ground_state": {"method": "r²SCAN+rVV10", "program": "dft", "energy_above_hull_meV_per_atom": 229, "band_gap_eV": 2.3, "magnetic_order": "none"}, "notes_on_the_results": {"notes": ["The valence bands are as high at the zone-boundary point k = (0.5, 0, 0.5), to within 0.01 eV.", "Spin–orbit coupling doesn't change the gap in r²SCAN on this structure, and so is taken not to change HSE06's."]}, "run_times": {"this_property": ["HSE06 single point with band energies (68 atoms, 18 k-points, bands at 7 k-points): 37 s on 32 vCPUs (AMD EPYC).", "r²SCAN single point, 2 runs (68 atoms): 15 s (18 k-points) and 32 s (60 k-points) on 16 vCPUs (Intel Xeon).", "r²SCAN single point with band energies, 2 runs (68 atoms, 18 k-points): 30 s (bands at 45 k-points) and 39 s (bands at 96 k-points) on 16 vCPUs (Intel Xeon).", "r²SCAN+SOC single point with band energies (68 atoms, 18 k-points, with a search for the band edges over many further k-points): 40 s on 16 vCPUs (Intel Xeon).", "Together these used 61 vCPU-minutes.", "Of these, the runs added for a study of the band edges with spin–orbit coupling (methods run: r²SCAN, r²SCAN+SOC) used 42 vCPU-minutes.", "A calculation may also rest on runs that weren't added for it."]}}